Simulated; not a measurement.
{"material": "amorphous SiO₂/largely crystalline HfO₂ with an oxide layer of 50% P and 50% U", "family": "dipole layers between amorphous silica and largely crystalline hafnia", "design": {"dopant": "U", "codopant": "P", "share": 50}, "added_cations_1e14_per_cm2": {"P": 3.63, "U": 3.63}, "method": "Learned potentials made this structure. NEP89 quenched the two films, and PET-MAD relaxed them, and then, with every mass set to 25 u, melted the middle of the stack at 5000 K, held it at 3200 K for 4.5 ps, cooled it to 1400 K in 9 ps and then to 100 K, and relaxed it. r²SCAN at 500 eV (PAW, Γ point, dipole correction) then relaxed it for up to 12 steps, towards 0.12 eV/Å. Atoms tagged 0 stayed where the potentials put them, and those tagged 2 moved as one body. The undoped stacks' and crystalline oxides' values were calculated beforehand in the DFT code, with the same PAW files. A threshold shift is the vacuum step of a blank, which is the same stack with a layer of HfO₂, less this stack's. In trials with P alone, no chain of bonds joined the silica to the hafnia in 3 of 16 cells. The shift of such a cell is that of two separate faces with the oxide between them, and not of a bonded gate stack.", "check_against_measurements": "This method missed its check: for six elements, differences between mean shifts were 0.32 V off, where 0.25 was allowed and predicting no change gives 0.44. That supports a large change's direction, and not its size. The other quantities are unchecked. No measured shift was compared for P. No measured shift was compared for U.", "limits": "There is no silicon channel, gate metal or fixed charge, and the layer was put at the interface by hand. The potentials have no explicit long-range electrostatics. PET-MAD's energies favour large dipoles more than r²SCAN's do, so it probably exaggerates differences between layers. The slab's free faces can set its gap. The melt's height is fixed by an assumed volume for each oxide, which the added thickness mostly repeats.", "note": "This is one small glass. Its step scatters from glass to glass by 0.6 to 1.2 V, depending on the layer, so only the mean of many is a prediction. A state's shares are as the DFT code divides it among the atoms, and another division would give other shares.", "zero_of_the_shifts": "The blank only adds HfO₂ to HfO₂, which should shift nothing, yet its vacuum step lies 0.26 ± 0.05 V from that of the stack with no layer, for an unknown cause. So the zero of these shifts is unsure by about that much, and those from the blank were mostly more negative than the measured ones.", "threshold_shift_of_all_cells_V": {"mean": -0.467, "standard_error": 0.073, "cells": 119, "mean_from_the_stack_with_no_layer": -0.19}, "r2SCAN": {"vacuum_step_hafnia_less_silica_eV": -1.5, "slab_gap_eV": 1.512, "highest_filled_state_shares": {"O": 0.95, "Si": 0.05, "Hf": 0.0, "P": 0.01, "U": 0.0}, "lowest_empty_state_shares": {"O": 0.11, "Si": 0.0, "Hf": 0.01, "P": 0.0, "U": 0.88}, "threshold_shift_V": -0.001, "largest_force_left_eV_per_angstrom": 0.109, "dopants": {"P": {"effective_coordination_number": 3.89, "oxygen_bond_angstrom": 1.539, "share_of_its_oxygens_on_Si": 0.5, "share_of_its_oxygens_on_Hf": 0.38}, "U": {"effective_coordination_number": 4.09, "oxygen_bond_angstrom": 1.99, "share_of_its_oxygens_on_Si": 0.06, "share_of_its_oxygens_on_Hf": 0.59}}, "Si_O_Si_bridges": 43, "oxygens_on_one_Si": 11, "O_O_bonds": 0}, "structure_from_the_learned_potentials": {"cell_angstrom": [10.5, 10.5, 30.0], "elements": "O Si O O O O Si O O O Si O O O Si O O Si O Si O Si O O O Si O Si Si O Si Si O O O O Si O O O O O Si O O O O O Si Si Si Si O O O O O O O O Si O O Si Si Si O O Si O Si O O Hf O Hf Hf Hf Hf O Hf O Hf Hf O O Hf O Hf O Hf O Hf O O Hf O O O Hf O Hf O O O O O O O O O O Hf O O O O O O O O O O O Hf Hf Hf O Hf O O Hf O O O O Hf O Hf O Hf O O O O O O O O O O O O P U O U P U O O O O O O O P P O O U O O O", "tags": "010100001001101001000101011101000010001111011110110101011011111010010011112211221221121212112222111112212221122121222111122212211112121112222121111111111111111111111111111111", "positions_angstrom": [[2.121, 7.28, 5.014], [6.402, 9.267, 9.6], [10.264, 1.556, 7.749], [7.745, 8.545, 14.012], [2.691, 8.242, 7.504], [8.355, 8.876, 6.569], [4.831, 10.38, 5.898], [0.05, 10.174, 5.788], [6.416, 2.997, 9.319], [6.27, 8.581, 8.137], [0.687, 0.964, 6.526], [2.736, 8.53, 11.205], [1.712, 2.993, 9.552], [10.127, 7.461, 5.385], [2.057, 6.99, 10.974], [0.096, 8.623, 7.801], [5.405, 4.219, 6.164], [5.558, 4.394, 9.557], [1.073, 3.748, 7.354], [0.381, 2.865, 8.508], [3.674, 9.359, 5.32], [7.224, 6.635, 11.031], [3.021, 3.514, 5.491], [7.025, 0.315, 9.68], [0.8, 4.905, 5.03], [6.479, 5.278, 16.284], [7.559, 4.849, 17.423], [4.579, 3.402, 14.834], [0.868, 6.426, 5.598], [5.942, 3.97, 15.476], [1.425, 3.586, 5.779], [3.498, 0.993, 8.12], [4.831, 1.484, 5.424], [4.603, 10.494, 7.49], [8.146, 2.436, 11.143], [6.742, 6.724, 6.407], [9.913, 8.779, 6.339], [4.023, 2.496, 7.723], [3.231, 0.49, 9.661], [2.424, 5.609, 10.052], [6.231, 10.434, 13.523], [6.789, 6.647, 12.596], [6.857, 8.356, 6.651], [4.204, 3.788, 10.184], [0.721, 6.559, 11.896], [9.701, 3.421, 9.508], [6.375, 5.366, 10.542], [1.055, 6.288, 7.217], [9.82, 5.83, 11.996], [7.721, 6.917, 13.86], [1.317, 7.613, 8.107], [5.113, 0.96, 12.852], [0.813, 2.128, 5.376], [9.809, 4.178, 11.931], [2.126, 0.716, 7.268], [3.847, 0.156, 12.257], [1.002, 4.423, 17.582], [6.137, 9.443, 5.655], [7.207, 8.131, 10.43], [1.203, 7.566, 9.67], [3.588, 9.852, 10.842], [3.54, 3.218, 16.064], [7.224, 6.242, 15.198], [5.452, 5.758, 6.777], [6.844, 1.807, 10.363], [3.242, 7.932, 5.986], [4.287, 6.706, 6.171], [4.994, 9.281, 10.326], [4.372, 2.923, 6.18], [5.309, 5.519, 8.384], [2.625, 4.055, 10.386], [5.288, 6.184, 16.911], [0.829, 7.286, 20.873], [7.774, 5.628, 19.598], [2.602, 3.361, 22.965], [4.353, 4.775, 23.451], [4.473, 5.601, 19.752], [0.847, 0.433, 19.716], [4.352, 10.023, 23.464], [6.107, 5.887, 23.17], [6.139, 8.382, 20.848], [9.601, 3.358, 22.969], [0.852, 4.773, 23.451], [2.703, 8.213, 20.924], [6.039, 1.589, 19.276], [2.602, 0.635, 23.168], [9.43, 8.418, 20.796], [4.351, 8.649, 24.936], [5.598, 8.143, 17.431], [7.849, 3.4, 24.923], [4.492, 0.558, 19.669], [8.839, 1.414, 17.422], [9.603, 2.107, 24.552], [2.602, 8.609, 22.981], [4.349, 3.403, 24.921], [0.854, 10.021, 23.464], [7.811, 10.479, 15.521], [6.069, 6.888, 19.222], [4.441, 1.998, 21.208], [8.99, 9.752, 17.164], [9.387, 4.302, 19.148], [7.854, 4.773, 23.454], [0.852, 6.207, 24.981], [1.745, 7.901, 14.734], [4.353, 0.964, 24.981], [6.1, 3.363, 22.967], [6.1, 8.611, 22.981], [7.991, 4.472, 21.312], [0.994, 6.995, 17.668], [0.853, 0.963, 24.982], [0.855, 3.402, 24.921], [4.077, 4.54, 13.758], [2.603, 7.354, 24.56], [0.952, 4.554, 21.025], [7.858, 6.207, 24.984], [9.602, 0.63, 23.173], [6.105, 0.636, 23.17], [9.885, 5.497, 16.005], [6.09, 4.347, 19.617], [3.072, 4.028, 19.079], [0.343, 2.244, 18.75], [9.604, 5.885, 23.166], [9.601, 8.607, 22.979], [4.353, 6.208, 24.98], [6.389, 2.78, 20.835], [7.851, 10.021, 23.466], [6.103, 2.111, 24.551], [2.8, 6.721, 19.42], [2.692, 3.034, 20.931], [0.829, 1.905, 21.209], [7.777, 7.134, 21.053], [2.604, 2.112, 24.55], [4.317, 9.758, 21.342], [2.601, 5.888, 23.165], [4.756, 2.022, 14.012], [0.859, 9.727, 21.333], [9.698, 3.108, 20.839], [7.853, 0.962, 24.986], [9.604, 7.354, 24.56], [0.853, 8.649, 24.936], [6.104, 7.356, 24.562], [4.096, 4.576, 21.386], [7.848, 8.647, 24.937], [4.455, 7.174, 21.185], [9.871, 8.449, 15.996], [5.759, 8.988, 15.521], [2.563, 9.521, 19.286], [8.196, 1.916, 20.823], [3.717, 0.474, 17.57], [9.428, 6.888, 19.281], [7.507, 8.622, 17.597], [0.065, 1.814, 11.346], [2.642, 1.537, 19.486], [2.756, 5.045, 13.09], [0.525, 6.809, 15.4], [3.114, 6.326, 12.333], [2.141, 2.71, 17.511], [9.634, 2.889, 11.031], [9.313, 3.262, 16.985], [9.241, 6.394, 13.462], [2.354, 3.935, 12.038], [3.436, 8.548, 17.115], [0.863, 2.284, 16.184], [7.797, 9.617, 21.31], [8.765, 3.156, 15.273], [1.701, 5.152, 14.171], [6.865, 9.642, 14.704], [2.746, 9.764, 17.677], [1.336, 10.272, 17.391], [5.805, 1.682, 11.589], [0.827, 5.882, 19.211], [8.786, 6.261, 10.859], [5.394, 9.288, 19.118], [9.763, 9.727, 19.169]]}, "structure_after_r2SCAN": {"cell_angstrom": [10.5, 10.5, 30.0], "elements": "O Si O O O O Si O O O Si O O O Si O O Si O Si O Si O O O Si O Si Si O Si Si O O O O Si O O O O O Si O O O O O Si Si Si Si O O O O O O O O Si O O Si Si Si O O Si O Si O O Hf O Hf Hf Hf Hf O Hf O Hf Hf O O Hf O Hf O Hf O Hf O O Hf O O O Hf O Hf O O O O O O O O O O Hf O O O O O O O O O O O Hf Hf Hf O Hf O O Hf O O O O Hf O Hf O Hf O O O O O O O O O O O O P U O U P U O O O O O O O P P O O U O O O", "tags": "010100001001101001000101011101000010001111011110110101011011111010010011112211221221121212112222111112212221122121222111122212211112121112222121111111111111111111111111111111", "positions_angstrom": [[2.121, 7.28, 5.014], [6.443, 9.27, 9.584], [10.264, 1.556, 7.749], [7.882, 8.548, 13.874], [2.691, 8.242, 7.504], [8.355, 8.876, 6.569], [4.831, 10.38, 5.898], [0.05, 10.174, 5.788], [6.455, 2.985, 9.243], [6.27, 8.581, 8.137], [0.687, 0.964, 6.526], [2.774, 8.498, 11.123], [1.72, 2.988, 9.547], [10.127, 7.461, 5.385], [2.089, 6.964, 10.935], [0.096, 8.623, 7.801], [5.405, 4.219, 6.164], [5.596, 4.375, 9.525], [1.073, 3.748, 7.354], [0.381, 2.865, 8.508], [3.674, 9.359, 5.32], [7.266, 6.615, 10.984], [3.021, 3.514, 5.491], [7.103, 0.3, 9.614], [0.8, 4.905, 5.03], [6.635, 5.143, 16.122], [7.801, 4.711, 17.163], [4.758, 3.368, 14.647], [0.868, 6.426, 5.598], [6.18, 3.891, 15.2], [1.425, 3.586, 5.779], [3.498, 0.993, 8.12], [4.831, 1.484, 5.424], [4.603, 10.494, 7.49], [8.147, 2.422, 11.113], [6.742, 6.724, 6.407], [9.913, 8.779, 6.339], [4.023, 2.496, 7.723], [3.223, 0.484, 9.652], [2.479, 5.599, 10.006], [6.284, 10.36, 13.347], [6.826, 6.612, 12.554], [6.857, 8.356, 6.651], [4.247, 3.769, 10.165], [0.779, 6.499, 11.893], [9.705, 3.432, 9.502], [6.453, 5.321, 10.504], [1.055, 6.288, 7.217], [9.859, 5.802, 11.95], [7.784, 6.921, 13.784], [1.317, 7.613, 8.107], [5.15, 0.896, 12.724], [0.813, 2.128, 5.376], [9.804, 4.158, 11.916], [2.126, 0.716, 7.268], [3.832, 0.127, 12.226], [1.244, 4.314, 17.307], [6.137, 9.443, 5.655], [7.228, 8.116, 10.411], [1.178, 7.518, 9.666], [3.603, 9.838, 10.801], [3.79, 3.192, 15.928], [7.244, 6.329, 15.163], [5.452, 5.758, 6.777], [6.88, 1.788, 10.279], [3.242, 7.932, 5.986], [4.287, 6.706, 6.171], [5.048, 9.336, 10.329], [4.372, 2.923, 6.18], [5.309, 5.519, 8.384], [2.665, 4.044, 10.344], [5.394, 5.884, 16.875], [1.197, 7.071, 20.559], [8.101, 5.423, 19.339], [2.946, 3.119, 22.672], [4.696, 4.533, 23.158], [4.81, 5.383, 19.419], [1.186, 0.201, 19.424], [4.696, 9.781, 23.171], [6.45, 5.645, 22.877], [6.488, 8.143, 20.576], [9.944, 3.116, 22.676], [1.196, 4.531, 23.158], [3.095, 8.006, 20.634], [6.436, 1.302, 19.024], [2.945, 0.393, 22.875], [9.771, 8.216, 20.506], [4.694, 8.407, 24.643], [5.829, 7.928, 17.177], [8.192, 3.158, 24.63], [4.836, 0.35, 19.389], [9.091, 1.433, 17.147], [9.946, 1.865, 24.26], [2.945, 8.367, 22.688], [4.692, 3.161, 24.628], [1.197, 9.779, 23.171], [7.815, 10.496, 15.375], [6.443, 6.673, 18.972], [4.774, 1.784, 20.906], [9.082, 9.788, 16.964], [9.661, 4.043, 18.818], [8.198, 4.531, 23.161], [1.195, 5.965, 24.688], [1.857, 7.963, 14.499], [4.696, 0.722, 24.688], [6.443, 3.121, 22.674], [6.443, 8.369, 22.688], [8.336, 4.243, 21.019], [1.334, 6.918, 17.429], [1.196, 0.721, 24.69], [1.198, 3.16, 24.628], [4.21, 4.524, 13.627], [2.946, 7.112, 24.267], [1.268, 4.329, 20.739], [8.201, 5.965, 24.691], [9.946, 0.388, 22.88], [6.448, 0.394, 22.877], [10.034, 5.592, 15.901], [6.426, 4.111, 19.339], [3.292, 3.872, 18.787], [0.696, 2.057, 18.449], [9.947, 5.643, 22.873], [9.944, 8.365, 22.686], [4.696, 5.966, 24.687], [6.732, 2.546, 20.56], [8.194, 9.779, 23.173], [6.446, 1.869, 24.258], [3.165, 6.558, 19.111], [3.019, 2.838, 20.641], [1.156, 1.673, 20.903], [8.141, 6.909, 20.79], [2.947, 1.87, 24.257], [4.649, 9.533, 21.058], [2.944, 5.646, 22.872], [4.849, 1.962, 13.887], [1.188, 9.489, 21.026], [10.025, 2.877, 20.562], [8.196, 0.72, 24.693], [9.947, 7.112, 24.267], [1.196, 8.407, 24.643], [6.448, 7.114, 24.269], [4.419, 4.361, 21.067], [8.191, 8.405, 24.644], [4.808, 6.933, 20.9], [10.087, 8.578, 15.836], [5.859, 8.882, 15.324], [2.882, 9.343, 18.999], [8.538, 1.681, 20.597], [4.156, 0.264, 17.302], [9.78, 6.666, 19.01], [7.7, 8.513, 17.34], [0.068, 1.802, 11.33], [2.984, 1.361, 19.179], [2.862, 5.04, 13.018], [0.681, 6.874, 15.225], [3.191, 6.327, 12.27], [2.375, 2.494, 17.246], [9.638, 2.87, 11.012], [9.599, 3.29, 16.711], [9.288, 6.357, 13.424], [2.397, 3.936, 12.001], [3.677, 8.371, 16.82], [1.143, 2.217, 15.856], [8.134, 9.388, 21.004], [9.079, 3.183, 15.003], [1.856, 5.157, 14.147], [6.938, 9.609, 14.536], [3.108, 9.631, 17.399], [1.746, 10.271, 17.132], [5.796, 1.631, 11.456], [1.2, 5.715, 18.919], [8.837, 6.27, 10.824], [5.619, 9.008, 18.86], [10.054, 9.584, 18.881]]}, "run_times": ["melt and quench of 2 cells with the learned potential PET-MAD, 64 runs (174 atoms): 2,369 to 5,615 s each on 4 vCPUs (AMD EPYC, Intel Xeon).", "r²SCAN relaxation, 128 runs (174 atoms): 483 to 8,116 s each on 16 vCPUs (AMD EPYC, Intel Xeon).", "HSE06 single point, 4 runs (174 atoms): 619 to 844 s each on 16 vCPUs (AMD EPYC)."]}